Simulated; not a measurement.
{"formula": "Hf3Zr3MnTe2", "space_group": "P-62m", "property": "orbital make-up of the electronic states", "method": {"name": "r²SCAN, with Löwdin's projections of the states", "program": "our DFT code", "known_error": "In our tests on 61 crystals, our DFT code and VASP agreed within 0.05 eV on a centre and 1 point on a share nine times in ten, but another choice of orbitals often changes a share by 10 to 60% of itself, and typically moves a centre by 0.1 eV, or by 0.3 for an early metal's d and 0.7 for a metal's p."}, "notes": ["Our DFT code projects the states on free atoms' orbitals, made orthogonal by Löwdin's method, and our own script averages over energy, so counts and shares are approximate.", "A shell's centre is the mean energy of the middle 80% of its filled states, over all its element's atoms, and its marks are the means around their 10% and 90% points. Its count includes its share of the bonds, so a formally empty shell has one too.", "Energies are from the Fermi level, and states are counted down to −12 eV, or −17 for Hf 5d, Zr 4d, Te 5s and Te 5p. A shell may have gaps between its marks, so its centre is a mean and needn't be a level. Weight in a distant band can pull a mark far out, and the centre too.", "Densities of states are of both spins, and are converged to about 5%, except beside narrow peaks and in dips. Those at the Fermi level are averaged over about 0.1 eV, so beside a steep edge they take in its tail.", "The rest of the states lies in shells that aren't named, such as most elements' outer s, or in no orbital, as between the atoms. Most metals' empty p shells aren't projected on, so their neighbours' counts and shares take in part of that weight.", "These states are calculated without spin–orbit coupling, which would split Hf 5d and Te 5p.", "The remaining notes are on the crystal's structure and ground state.", "r²SCAN can give a metal moments that are too large, or that the real one lacks, and can choose the wrong order."], "structure": {"cell": {"a": 7.686, "c": 3.724}, "sites": [["Hf", "3f", 0.2379, 0, 0], ["Zr", "3g", 0.5925, 0, 0.5], ["Mn", "1b", 0, 0, 0.5], ["Te", "2c", "1/3", "2/3", 0]], "relaxed_in": "r²SCAN", "starting_structure": "a calculated one from the Open Quantum Materials Database"}, "values": {"filled_shells": {"Hf 5d": {"electrons_per_atom": 3.2, "centre_eV": -1.87, "lower_mark_eV": -4.8, "upper_mark_eV": -0.4}, "Zr 4d": {"electrons_per_atom": 3.3, "centre_eV": -2.05, "lower_mark_eV": -5.9, "upper_mark_eV": -0.4}, "Mn 3d": {"electrons_per_atom": 5.8, "centre_eV": -2.35, "lower_mark_eV": -3.1, "upper_mark_eV": -0.7}, "Te 5s": {"electrons_per_atom": 1.6, "centre_eV": -13.31, "lower_mark_eV": -13.8, "upper_mark_eV": -11.4}, "Te 5p": {"electrons_per_atom": 4.2, "centre_eV": -5.24, "lower_mark_eV": -6.5, "upper_mark_eV": -3.0}}, "states_at_the_fermi_level_per_eV_per_atom": 0.52, "mean_states_per_eV_per_atom_in_ranges_from_the_fermi_level": {"−1.5 to 0 eV": 0.84, "−0.3 to 0 eV": 0.69, "0 to 0.3 eV": 0.52, "0 to 1.5 eV": 0.8}, "shares_at_the_fermi_level_percent": {"Zr 4d": 42, "Hf 5d": 36, "Mn 3d": 13, "Te 5p": 2, "the rest": 7}, "states_at_the_fermi_level_per_eV_per_atom_of_its_element": {"Hf 5d": 0.56, "Zr 4d": 0.65, "Mn 3d": 0.59, "Te 5s": 0.007, "Te 5p": 0.037}}, "ground_state": {"method": "r²SCAN", "program": "our DFT code", "energy_above_hull_meV_per_atom": 5, "magnetic_order": "ferromagnetic"}, "notes_on_the_results": {"notes": ["Within 1.5 eV of the Fermi level the density of states, per eV and atom and averaged over about 0.1 eV, is highest (1.27) at −1.10 eV. It stays above half of that from −2.48 to −0.48 eV, which reaches beyond those 1.5 eV. Within 1.5 eV of the Fermi level it is lowest (0.52) at +0.05 eV."]}, "run_times": {"this_property": ["Our DFT code, r²SCAN single point with density of states (9 atoms, 360 k-points, 1,800-point k-mesh for the density of states, spin-polarised): 78 s on 16 vCPUs (AMD EPYC)."]}}